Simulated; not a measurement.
{"formula": "SrNi(CO3)2", "space_group": "R-3", "property": "magnetic ground state among collinear orders", "method": {"name": "r²SCAN+U (U = 2.4 eV on Ni)", "program": "dft", "known_error": "On oxides and halides with a U in our tests, it told rightly whether a magnet has a net moment or is an antiferromagnet in 158 of 184, missed measured ordered moments by 0.3 μB on average, and gave an order to 10 of 11 that really have none. Its competing phases and elements may have used one too. Put on one zero, their energies agreed within 0.13 meV per atom in nine of ten, but about one magnetic run in fifty ended in another state."}, "notes": ["The moments are spins alone, and a site's is that within a sphere whose radius is about 0.4 of its atom's shortest bond.", "In our tests on oxides of divalent Mn or Ni, the gap in r²SCAN with a U was mostly too narrow, by up to 1.8 eV.", "The nearest spins form triangles, whose three spins can't all be opposed. So a non-collinear order, which this search leaves out, may be lower."], "caution": "Some of these results are doubtful; see the notes after them.", "values": {"magnetic_order": "antiferromagnetic", "kind_of_order_is_decided_in_this_method": false, "net_moment_μB_per_formula_unit": 0.0, "site_moments_μB": {"Ni": [1.73, -1.73]}, "list_of_orders": [{"order": "the ground state's order (spins opposed in 2/3 of the Ni–Ni pairs at 4.88 Å and 1/3 at 6.20 Å)", "energy_meV_per_magnetic_atom": -0.5}, {"order": "spins opposed in 2/3 of the Ni–Ni pairs at 4.88 Å and 2/3 at 6.20 Å", "energy_meV_per_magnetic_atom": -0.5}, {"order": "spins opposed in none of the Ni–Ni pairs at 4.88 Å and all at 6.20 Å", "energy_meV_per_magnetic_atom": 0.0}, {"order": "parallel spins", "energy_meV_per_magnetic_atom": 0}]}, "structure": {"cell": {"a": 4.88, "c": 16.553}, "sites": [["Sr", "3a", 0, 0, 0], ["Ni", "3b", 0, 0, 0.5], ["C", "6c", 0, 0, 0.2377], ["O", "18f", 0.0497, 0.2848, 0.2398]], "relaxed_in": "r²SCAN+U (U = 2.4 eV on Ni)", "starting_structure": "a calculated one from the Alexandria database"}, "ground_state": {"method": "r²SCAN+U", "program": "dft", "energy_above_hull_meV_per_atom": 27}, "notes_on_the_results": {"notes": ["By their coarse meshes of k-points, the list's energies can be several meV off.", "The lowest orders that were compared lie within 1 meV per magnetic atom of each other, so in this method the crystal would order only below about 10 K, if at all, unless other pairs of spins couple more strongly.", "The magnetic order is undecided, since the lowest states are too close to rank with confidence. One of them has a net moment of 2.0 μB per formula unit, and the values are for another. Spins are opposed in 2/3 of the Ni–Ni pairs at 4.88 Å and in 1/3 at 6.20 Å. The spins form alternating (101) layers, 4.1 Å apart.", "This is the lowest state found from five collinear starts. The list's distances and energies, per Ni, are from rougher runs with fewer k-points, on the structure relaxed from parallel spins. With the full k-points, and relaxed only where that promised a gain, this state lies 0.5 meV per Ni below parallel spins. Relaxing this order promised next to no gain, so its structure is the one to which the parallel start relaxed. The gap depends on the order: in r²SCAN+U and on the same k-points, another state, with a net moment of 2.0 μB per formula unit, has a gap that is 0.16 eV narrower. The list leaves out the state without moments, which lies at +2731."]}}